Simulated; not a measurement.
{"formula": "C2H4N8O2Rb2", "space_group": "P2_1/c", "property": "electric field gradients and quadrupole couplings", "method": {"name": "r²SCAN+rVV10", "program": "dft", "known_error": "In our tests on 74 crystals, 83 quadrupole couplings of various elements lay typically 10% from the measured ones, and within 25% four times in five, though small ones can be far off."}, "notes": ["The gradients are for atoms at rest. Vzz is the tensor's principal value of largest size. A coupling is the size of eQVzz/h, for the isotope's tabulated quadrupole moment Q (Stone, IAEA, INDC(NDS)-0833, 2021). A site's number counts its element's sites in the structure's order.", "Our tests had no ²H, and no ¹⁴N in a molecule. Where water or a CH₃, NH₃ or NH₄ group turns, a measured coupling is an average, and can be far smaller.", "The remaining notes are on the crystal's structure and ground state.", "The gap in r²SCAN+rVV10 is typically 20 to 30% too narrow, by our tests."], "caution": "Some of these results are doubtful; see the notes after them.", "values": {"sites": {"Rb": {"Vzz_1e21_V_per_m2": -1.66, "asymmetry": 0.44, "isotope": "87Rb", "quadrupole_coupling_size_MHz": 5.35, "highest_NQR_line_MHz": 2.76}, "C": {"Vzz_1e21_V_per_m2": 1.18, "asymmetry": 0.92}, "O": {"Vzz_1e21_V_per_m2": -13.1, "asymmetry": 0.78, "isotope": "17O", "quadrupole_coupling_size_MHz": 8.13, "highest_NQR_line_MHz": 2.23}, "N1": {"Vzz_1e21_V_per_m2": -7.69, "asymmetry": 0.52, "Vzz_axis": "at 41° to its shortest bond (to C)", "isotope": "14N", "quadrupole_coupling_size_MHz": 3.8, "highest_NQR_line_MHz": 3.35}, "N2": {"Vzz_1e21_V_per_m2": -8.26, "asymmetry": 0.45, "Vzz_axis": "at 40° to its shortest bond (to C)", "isotope": "14N", "quadrupole_coupling_size_MHz": 4.08, "highest_NQR_line_MHz": 3.53}, "N3": {"Vzz_1e21_V_per_m2": -8.66, "asymmetry": 0.54, "Vzz_axis": "at 53° to its shortest bond (to N)", "isotope": "14N", "quadrupole_coupling_size_MHz": 4.28, "highest_NQR_line_MHz": 3.79}, "N4": {"Vzz_1e21_V_per_m2": -8.26, "asymmetry": 0.57, "Vzz_axis": "at 54° to its shortest bond (to N)", "isotope": "14N", "quadrupole_coupling_size_MHz": 4.08, "highest_NQR_line_MHz": 3.64}, "H1": {"Vzz_1e21_V_per_m2": 3.29, "asymmetry": 0.16, "isotope": "2H", "quadrupole_coupling_size_MHz": 0.228, "highest_NQR_line_MHz": 0.18}, "H2": {"Vzz_1e21_V_per_m2": 3.24, "asymmetry": 0.16, "isotope": "2H", "quadrupole_coupling_size_MHz": 0.224, "highest_NQR_line_MHz": 0.177}}}, "structure": {"cell": {"a": 4.022, "b": 11.275, "c": 9.84, "beta": 92.63}, "sites": [["Rb", "4e", 0.2357, 0.0962, 0.1706], ["C", "4e", 0.0856, 0.5559, 0.994], ["O", "4e", 0.2731, 0.0903, 0.8703], ["N", "4e", 0.1039, 0.617, 0.8778], ["N", "4e", 0.2467, 0.6115, 0.0976], ["N", "4e", 0.2832, 0.7131, 0.9114], ["N", "4e", 0.3665, 0.7096, 0.042], ["H", "4e", 0.1515, 0.1059, 0.7832], ["H", "4e", 0.405, 0.1626, 0.8886]], "relaxed_in": "r²SCAN+rVV10", "starting_structure": "a calculated one from the Materials Cloud three-dimensional crystals database, as copied in the data set Massive Atomic Diversity"}, "ground_state": {"method": "r²SCAN+rVV10", "program": "dft", "energy_above_hull_meV_per_atom": 162, "magnetic_order": "none"}, "notes_on_the_results": {"notes": ["By Löwdin's projections, N2's p orbital along the axis of Vzz holds 1.55 electrons, and the two across it 1.14 each on average; N3's p orbital along the axis of Vzz holds 1.49 electrons, and the two across it 1.08 each on average; N4's p orbital along the axis of Vzz holds 1.46 electrons, and the two across it 1.09 each on average. These counts move charge from anions to cations, so they compare only between sites with like neighbours, and to about 0.03 electron. In our tests such counts followed large changes of a gradient, but not always those of about 10%.", "Where the asymmetry is near 1, Vzz's sign and axis say little."]}, "run_times": {"this_property": ["r²SCAN+rVV10 single point with electric field gradients (36 atoms, 84 k-points): 17 s on 16 vCPUs (AMD EPYC).", "r²SCAN+rVV10 single point (36 atoms, 84 k-points): 21 s on 16 vCPUs (AMD EPYC).", "Together these used 10 vCPU-minutes."]}}